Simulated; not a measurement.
{"formula": "Fe7Se8", "space_group": "P3_121", "property": "magnetic ground state among collinear orders", "method": {"name": "r²SCAN", "program": "dft", "known_error": "On insulators without a U in our tests, it told rightly whether a magnet has a net moment or is an antiferromagnet in 124 of 135, missed measured ordered moments by 0.4 μB on average, and gave an order to 9 of 22 that really have none. Its competing phases and elements may have used any of our builds. Put on one zero, their energies agreed within 0.13 meV per atom in nine of ten, but about one magnetic run in fifty ended in another state."}, "notes": ["The moments are spins alone, and a site's is that within a sphere whose radius is about 0.4 of its atom's shortest bond.", "A label such as Fe1 counts that element's sites, in the structure's order.", "r²SCAN's large moments can open a gap in a chalcogenide or pnictide of Fe, Co or Ni that is really a metal, as FeSe is, though a real gap may also be over twice as wide."], "caution": "Some of these results are doubtful; see the notes after them.", "structure": {"cell": {"a": 7.275, "c": 18.036}, "sites": [["Fe", "3a", -0.0631, 0, "1/3"], ["Fe", "3a", 0.5308, 0, "1/3"], ["Fe", "3b", -0.0238, 0, "5/6"], ["Fe", "6c", 0.0053, 0.4695, 0.005], ["Fe", "6c", -0.0039, 0.4607, 0.4992], ["Se", "6c", 0.1768, 0.339, 0.0957], ["Se", "6c", 0.1742, 0.3279, 0.4122], ["Se", "6c", 0.1726, 0.3312, 0.746], ["Se", "6c", 0.3388, 0.67, 0.2517]], "relaxed_in": "r²SCAN", "starting_structure": "one from the Crystallography Open Database, whose cell is measured, but whose atoms' places may be assumed or poorly refined"}, "values": {"magnetic_order": "ferrimagnetic", "kind_of_order_is_decided_in_this_method": true, "net_moment_μB_per_formula_unit": 4.0, "magnetisation_T": 0.17, "site_moments_μB": {"Fe1": 3.33, "Fe2": 3.39, "Fe3": -3.3, "Fe4": 3.37, "Fe5": -3.33, "Se1": 0.09, "Se3": -0.04, "Se4": 0.05}, "list_of_orders": [{"order": "the ground state's order (spins opposed in none of the Fe1–Fe2 pairs at 2.95 Å, all of the Fe1–Fe3 pairs at 3.06 Å, all of the Fe2–Fe5 pairs at 3.06 Å, all of the Fe3–Fe4 pairs at 4.54 Å, all of the Fe4–Fe5 pairs at 4.66 Å and all at 4.69 Å)", "energy_meV_per_magnetic_atom": -277}, {"order": "spins opposed in all of the Fe1–Fe2 pairs at 2.95 Å, all of the Fe1–Fe3 pairs at 3.06 Å, none of the Fe2–Fe5 pairs at 3.06 Å, all of the Fe3–Fe4 pairs at 4.54 Å, all of the Fe4–Fe5 pairs at 4.66 Å and all at 4.69 Å", "energy_meV_per_magnetic_atom": -214}, {"order": "spins opposed in none of the Fe1–Fe2 pairs at 2.95 Å, none of the Fe1–Fe3 pairs at 3.06 Å, all of the Fe2–Fe5 pairs at 3.06 Å, none of the Fe3–Fe4 pairs at 4.54 Å, all of the Fe4–Fe5 pairs at 4.66 Å and all at 4.69 Å", "energy_meV_per_magnetic_atom": -177}, {"order": "parallel spins", "energy_meV_per_magnetic_atom": 0}]}, "measured": ["Measured on Fe7Se8 (NiAs type): saturation magnetisation 0.088 T.", "Measured on Fe7Se8 (NiAs type, ordered vacancies): saturation magnetisation 0.0855 T (single crystal, 90 K, torque).", "Measured on Fe7Se8 (phase not stated): saturation moment per atom 0.149 μB.", "Measured on Fe7Se8 (ordered NiAs type): saturation moment per atom 0.0933 μB."], "ground_state": {"method": "r²SCAN", "program": "dft", "energy_above_hull_meV_per_atom": 105}, "notes_on_the_results": {"notes": ["By their coarse meshes of k-points, the list's energies can be several meV off.", "The crystal's relaxation moved far from the starting structure.", "Its volume ends 6% larger than in the measured structure from which it began, which is beyond the usual error.", "Spins are parallel out to 2.95 Å, and opposed in all of the Fe1–Fe3 pairs at 3.06 Å and in all of the Fe2–Fe5 pairs at 3.06 Å.", "This is the lowest state found from 100 collinear starts. The list's distances and energies, per Fe, are from rougher runs with fewer k-points, on one structure close to the final one. With the two compared states relaxed and with the full k-points, this state lies 236 meV per Fe below parallel spins. The list leaves out further states, from −164 up."]}}